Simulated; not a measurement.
{"formula": "Mg2HfAl5", "space_group": "I4/mmm", "property": "plasma frequency and Fermi velocity", "method": {"name": "r²SCAN", "program": "The DFT code and BoltzTraP2 26.3.1", "known_error": "In our tests on 28 metals, its plasma frequencies missed the measured ones by 13% in the median and were mostly too high, most of all in the magnets Fe and FeSn, at 1.7 and 2.6 times the measured."}, "notes": ["BoltzTraP2 interpolated the bands from 351 irreducible k-points. The sums over the Fermi surface are at 300 K, without spin–orbit coupling. The plasma frequency is Drude's, unscreened. All electrons are taken to have one mean free path λ, which isn't calculated. Correlations that make electrons heavier are left out."], "values": {"plasma_frequency_eV": 4.94, "rms_fermi_velocity_1e5_m_per_s": 7.02, "resistivity_times_mean_free_path_1e-16_ohm_m2": 15.2, "lowest_plasma_frequency_eV": 4.73, "highest_plasma_frequency_eV": 5.04, "resistivity_times_mean_free_path_along_best_axis_1e-16_ohm_m2": 14.8, "resistivity_times_mean_free_path_along_worst_axis_1e-16_ohm_m2": 16.1}, "structure": {"cell": {"a": 4.017, "c": 17.539}, "sites": [["Mg", "4e", 0, 0, 0.2504], ["Hf", "2a", 0, 0, 0], ["Al", "2b", 0, 0, 0.5], ["Al", "8g", 0, 0.5, 0.1209]], "relaxed_in": "r²SCAN", "starting_structure": "a calculated one from the Alexandria database"}, "ground_state": {"method": "r²SCAN", "program": "dft", "energy_above_hull_meV_per_atom": 46, "magnetic_order": "none"}, "notes_on_the_results": {"notes": ["The plasma frequency is 5.04 eV in the ab plane and 4.73 along c, with a root mean square of 4.94. On their own k-mesh, these sums have 0.33 states per eV and atom at the Fermi level.", "The resistivity times λ is 14.8 × 10⁻¹⁶ Ω m² in the ab plane and 16.1 along c, with a harmonic mean of 15.2."]}, "run_times": {"this_property": ["r²SCAN single point with band energies, 2 runs (8 atoms, 400 k-points): 9 s (bands at 60 k-points) and 17 s (bands at 157 k-points) on 4 vCPUs (AMD EPYC).", "r²SCAN single point with band energies, 3 runs (8 atoms, 400 k-points): from 8 s to 10 s (both of those: bands at 320 k-points) on 16 vCPUs (AMD EPYC), summing to 26 s.", "BoltzTraP2, band interpolation and Boltzmann transport, 3 runs (8 atoms, 6 bands): from 9 s (351 irreducible k-points) to 15 s (157 irreducible k-points) on 4 vCPUs (AMD EPYC), summing to 34 s.", "Together these used 11 vCPU-minutes."]}}